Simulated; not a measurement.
{"series": "surface segregation, as the crystal changes (dopant: In; face: (111); cover: H)", "what_changes": "the crystal", "about": "These values are gathered from the members' own records, and the series may have further members that aren't given here. A pair of members is compared in the methods that have both. The methods disagree on it if two put it in opposite orders, each by more than any stated margin, and it's otherwise too close to tell if one is within that margin. Signs are counted likewise. A percentage is null where the mean size is within the margin. Agreement between methods doesn't show that they're right.", "quantities": [{"quantity": "the segregation energy from a deep layer to the lowest site in the outermost layer of the atoms that it replaces, with any cover left in place, in eV", "methods_and_checks": ["Plane-wave PAW DFT on slabs in the DFT code, with no zero-point terms. The structures were relaxed with r²SCAN+rVV10, and any other method is a single point on those. This sort of step missed our check against measurements. Against 6 measured segregation enthalpies on Si(001) and Ge(001), r²SCAN+rVV10 was off by 0.29 eV on average (53% of their mean size), and too low in 4. On the same structures the error was 0.30 eV (53%) in HSE06-D3(BJ), 0.26 eV (47%) in rev-vdW-DF2, 0.28 eV (51%) in RPBE. Of 9 differences over 0.3 eV between those cases, r²SCAN+rVV10 had the right sign in 8, and was off by 0.39 eV (72%) on average. The references are all one laboratory's, from growth that may not have reached equilibrium, and no compound was checked. RPBE has no dispersion term, so can put a state that dispersion binds, as it does a large adsorbed molecule, far too high. The methods' agreement is therefore also counted without it. "], "members": [{"member": "Ge", "r²SCAN+rVV10": 0.1, "HSE06-D3(BJ)": 0.13, "rev-vdW-DF2": 0.08, "RPBE": 0.06}, {"member": "Si", "r²SCAN+rVV10": 0.05, "HSE06-D3(BJ)": 0.05, "rev-vdW-DF2": 0.01, "RPBE": 0.0}], "agreement": {"margin": 0.03, "all methods but RPBE": {"on_each_member's_sign": {"agree": 1, "disagree": 0, "too_close_to_tell": 1}, "on_each_pair's_order": {"agree": 1, "disagree": 0}}, "all methods": {"on_each_member's_sign": {"agree": 1, "disagree": 0, "too_close_to_tell": 1}, "on_each_pair's_order": {"agree": 1, "disagree": 0}}, "HSE06-D3(BJ) against r²SCAN+rVV10": {"on_each_member's_sign": {"agree": 2, "disagree": 0}, "on_each_pair's_order": {"agree": 1, "disagree": 0}, "mean_difference": 0.015, "mean_absolute_difference_as_percent_of_the_mean_size": 20.0, "mean_absolute_difference_in_changes_between_members_as_percent_of_their_mean_size": 60.0}, "rev-vdW-DF2 against r²SCAN+rVV10": {"on_each_member's_sign": {"agree": 1, "disagree": 0, "too_close_to_tell": 1}, "on_each_pair's_order": {"agree": 1, "disagree": 0}, "mean_difference": -0.03, "mean_absolute_difference_as_percent_of_the_mean_size": 40.0, "mean_absolute_difference_in_changes_between_members_as_percent_of_their_mean_size": 40.0}, "RPBE against r²SCAN+rVV10": {"on_each_member's_sign": {"agree": 1, "disagree": 0, "too_close_to_tell": 1}, "on_each_pair's_order": {"agree": 1, "disagree": 0}, "mean_difference": -0.045, "mean_absolute_difference_as_percent_of_the_mean_size": 60.0, "mean_absolute_difference_in_changes_between_members_as_percent_of_their_mean_size": 20.0}}}, {"quantity": "the segregation energy from a deep layer to the lowest site in the second outermost layer of the atoms that it replaces, with any cover left in place, in eV", "methods_and_checks": ["Plane-wave PAW DFT on slabs in the DFT code, with no zero-point terms. The structures were relaxed with r²SCAN+rVV10, and any other method is a single point on those. This sort of step missed our check against measurements. Against 6 measured segregation enthalpies on Si(001) and Ge(001), r²SCAN+rVV10 was off by 0.29 eV on average (53% of their mean size), and too low in 4. On the same structures the error was 0.30 eV (53%) in HSE06-D3(BJ), 0.26 eV (47%) in rev-vdW-DF2, 0.28 eV (51%) in RPBE. Of 9 differences over 0.3 eV between those cases, r²SCAN+rVV10 had the right sign in 8, and was off by 0.39 eV (72%) on average. The references are all one laboratory's, from growth that may not have reached equilibrium, and no compound was checked. RPBE has no dispersion term, so can put a state that dispersion binds, as it does a large adsorbed molecule, far too high. The methods' agreement is therefore also counted without it. "], "members": [{"member": "Ge", "r²SCAN+rVV10": -0.02, "HSE06-D3(BJ)": 0.02, "rev-vdW-DF2": -0.03, "RPBE": -0.02}, {"member": "Si", "r²SCAN+rVV10": -0.02, "HSE06-D3(BJ)": 0.01, "rev-vdW-DF2": -0.04, "RPBE": -0.03}], "agreement": {"margin": 0.03, "all methods but RPBE": {"on_each_member's_sign": {"agree": 0, "disagree": 0, "too_close_to_tell": 2}, "on_each_pair's_order": {"agree": 0, "disagree": 0, "too_close_to_tell": 1}}, "all methods": {"on_each_member's_sign": {"agree": 0, "disagree": 0, "too_close_to_tell": 2}, "on_each_pair's_order": {"agree": 0, "disagree": 0, "too_close_to_tell": 1}}, "HSE06-D3(BJ) against r²SCAN+rVV10": {"on_each_member's_sign": {"agree": 0, "disagree": 0, "too_close_to_tell": 2}, "on_each_pair's_order": {"agree": 0, "disagree": 0, "too_close_to_tell": 1}, "mean_difference": 0.035, "mean_absolute_difference_as_percent_of_the_mean_size": null, "mean_absolute_difference_in_changes_between_members_as_percent_of_their_mean_size": null}, "rev-vdW-DF2 against r²SCAN+rVV10": {"on_each_member's_sign": {"agree": 0, "disagree": 0, "too_close_to_tell": 2}, "on_each_pair's_order": {"agree": 0, "disagree": 0, "too_close_to_tell": 1}, "mean_difference": -0.015, "mean_absolute_difference_as_percent_of_the_mean_size": null, "mean_absolute_difference_in_changes_between_members_as_percent_of_their_mean_size": null}, "RPBE against r²SCAN+rVV10": {"on_each_member's_sign": {"agree": 0, "disagree": 0, "too_close_to_tell": 2}, "on_each_pair's_order": {"agree": 0, "disagree": 0, "too_close_to_tell": 1}, "mean_difference": -0.005, "mean_absolute_difference_as_percent_of_the_mean_size": null, "mean_absolute_difference_in_changes_between_members_as_percent_of_their_mean_size": null}}}, {"quantity": "the segregation energy from a deep layer to a bare top site, whose covering atom goes to the gas as half a molecule, in eV", "methods_and_checks": ["Plane-wave PAW DFT on slabs in the DFT code, with no zero-point terms. The structures were relaxed with r²SCAN+rVV10, and any other method is a single point on those. This sort of step missed our check against measurements. Against 6 measured segregation enthalpies on Si(001) and Ge(001), r²SCAN+rVV10 was off by 0.29 eV on average (53% of their mean size), and too low in 4. On the same structures the error was 0.30 eV (53%) in HSE06-D3(BJ), 0.26 eV (47%) in rev-vdW-DF2, 0.28 eV (51%) in RPBE. Of 9 differences over 0.3 eV between those cases, r²SCAN+rVV10 had the right sign in 8, and was off by 0.39 eV (72%) on average. The references are all one laboratory's, from growth that may not have reached equilibrium, and no compound was checked. RPBE has no dispersion term, so can put a state that dispersion binds, as it does a large adsorbed molecule, far too high. The methods' agreement is therefore also counted without it. "], "members": [{"member": "Ge", "r²SCAN+rVV10": 0.11, "HSE06-D3(BJ)": -0.08, "rev-vdW-DF2": 0.24, "RPBE": 0.2}, {"member": "Si", "r²SCAN+rVV10": -0.08, "HSE06-D3(BJ)": -0.34, "rev-vdW-DF2": -0.04, "RPBE": -0.1}], "agreement": {"margin": 0.03, "all methods but RPBE": {"on_each_member's_sign": {"agree": 1, "disagree": 1}, "on_each_pair's_order": {"agree": 1, "disagree": 0}}, "all methods": {"on_each_member's_sign": {"agree": 1, "disagree": 1}, "on_each_pair's_order": {"agree": 1, "disagree": 0}}, "HSE06-D3(BJ) against r²SCAN+rVV10": {"on_each_member's_sign": {"agree": 1, "disagree": 1}, "on_each_pair's_order": {"agree": 1, "disagree": 0}, "mean_difference": -0.225, "mean_absolute_difference_as_percent_of_the_mean_size": 236.8, "mean_absolute_difference_in_changes_between_members_as_percent_of_their_mean_size": 36.8}, "rev-vdW-DF2 against r²SCAN+rVV10": {"on_each_member's_sign": {"agree": 2, "disagree": 0}, "on_each_pair's_order": {"agree": 1, "disagree": 0}, "mean_difference": 0.085, "mean_absolute_difference_as_percent_of_the_mean_size": 89.5, "mean_absolute_difference_in_changes_between_members_as_percent_of_their_mean_size": 47.4}, "RPBE against r²SCAN+rVV10": {"on_each_member's_sign": {"agree": 2, "disagree": 0}, "on_each_pair's_order": {"agree": 1, "disagree": 0}, "mean_difference": 0.035, "mean_absolute_difference_as_percent_of_the_mean_size": 57.9, "mean_absolute_difference_in_changes_between_members_as_percent_of_their_mean_size": 57.9}}}]}